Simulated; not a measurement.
{"formula": "Ba2YScS5", "space_group": "Cmc2_1", "property": "lattice thermal conductivity", "of": {"temperature_K": 600}, "method": {"name": "the phonons' Boltzmann equation with three-phonon, four-phonon and isotope scattering, and wave-like tunnelling between branches, on forces from r²SCAN+rVV10", "program": "The DFT code, phono3py 4.13 and FourPhonon 1.3, with our own scripts for the force constants", "known_error": "In our test of r²SCAN near 300 K on 7 crystals with such strongly damped phonons, it was typically a factor of 1.4 from the measured value, and mostly too low."}, "notes": ["The crystal is taken as perfectly ordered, and any mixing of its elements on one kind of site, as in a solid solution, would usually lower the conductivity, and greatly if their masses differ widely.", "The conductivity is a mean over directions, for the perfect lattice as it is at 0 K, whether or not that survives to this temperature.", "The force constants were fitted to the forces in 78 randomly displaced supercells, with Born charges found by perturbation theory with r²SCAN.", "The strongest bonds set the cubic forces' share, which says little of a loosely held atom.", "The carriers' medians are weighted by the heat that each mode carries, and that of the free path needn't be the product of the other two. These medians follow whichever modes still carry the heat, so more scattering can raise them.", "The carriers' speed along a direction is only its part that way, and the figures that name no direction are of the mean.", "Branches are counted from the lowest at each wavevector.", "The phonons' mesh has 390 wavevectors, and a listed mode's share of the heat is that of all its equivalent wavevectors together. The modes nearest Γ also stand for the longer waves that the mesh misses, so their shares, and those of the lowest frequencies, depend on the mesh.", "Tunnelling between branches is in the conductivity, and is left out of the shares of the heat and of the medians.", "An element's sites are numbered in the order in which the structure lists them.", "Wavevectors q are in the reciprocal axes of the conventional cell.", "The remaining notes are on the crystal's structure and ground state.", "The gap in r²SCAN+rVV10 is typically 20 to 30% too narrow, by our tests."], "caution": "Some of these results are doubtful; see the notes after them.", "structure": {"cell": {"a": 4.187, "b": 17.012, "c": 13.14}, "sites": [["Ba", "4a", 0, 0.1066, 0], ["Ba", "4a", 0, 0.1425, 0.3844], ["Y", "4a", 0, 0.2121, 0.673], ["Sc", "4a", 0, 0.4736, 0.2348], ["S", "4a", 0, 0.0517, 0.64], ["S", "4a", 0, 0.2832, 0.0375], ["S", "4a", 0, 0.3234, 0.3059], ["S", "4a", 0, 0.3726, 0.6905], ["S", "4a", 0, 0.4899, 0.9119]], "relaxed_in": "r²SCAN+rVV10", "starting_structure": "a calculated one from the Alexandria database"}, "values": {"conductivity_W_per_m_K": 1.2, "conductivity_by_axis_W_per_m_K": {"a": 1.6, "b": 1.1, "c": 0.83}, "isotopically_pure_conductivity_W_per_m_K": 1.2, "conductivity_in_100_nm_grains_W_per_m_K": 1.0, "conductivity_by_axis_within_one_100_nm_grain_W_per_m_K": {"a": 1.4, "b": 0.93, "c": 0.67}, "frequency_below_which_heat_is_carried_in_100_nm_grains_cm-1": {"50%": 50, "90%": 266}, "percent_of_heat_by_the_lowest_three_branches_in_100_nm_grains": 55, "lattice_thermal_diffusivity_mm2_per_s": 0.77, "isochoric_heat_capacity_MJ_per_m3_K": 1.56, "heat_carriers": {"median_free_path_nm": 14, "median_speed_km_per_s": 2.3, "median_lifetime_ps": 5.9, "percent_of_heat_capacity_that_carries_half_the_heat": 0.75}, "heat_carriers_along_the_best_direction": {"median_speed_km_per_s": 1.8, "median_lifetime_ps": 4.0, "percent_of_heat_capacity_that_carries_half_the_heat": 1.1}, "heat_carriers_along_the_worst_direction": {"median_speed_km_per_s": 1.8, "median_lifetime_ps": 6.4, "percent_of_heat_capacity_that_carries_half_the_heat": 0.27}, "frequency_below_which_heat_is_carried_cm-1": {"50%": 41, "90%": 199}, "percent_of_heat_by_frequency_cm-1": {"0 to 50": 59, "50 to 100": 24, "100 to 150": 5, "150 to 200": 2, "200 to 250": 1, "250 to 300": 2, "300 to 350": 4, "over 350": 3}, "percent_of_heat_by_branch": {"1": 20, "2": 23, "3": 21, "4": 4, "5": 5, "6": 1, "7 to 54": 26}, "modes_that_carry_the_most_heat": [{"branch": 3, "at": "q = (1/13, 0, 0)", "equivalent_wavevectors": 2, "frequency_cm-1": 29, "speed_km_per_s": 4.6, "lifetime_ps": 21, "percent_of_heat": 4.1}, {"branch": 2, "at": "q = (1/13, 0, 0)", "equivalent_wavevectors": 2, "frequency_cm-1": 17, "speed_km_per_s": 2.9, "lifetime_ps": 41, "percent_of_heat": 3.0}, {"branch": 3, "at": "q = (0, 0, 1/5)", "equivalent_wavevectors": 2, "frequency_cm-1": 20, "speed_km_per_s": 3.9, "lifetime_ps": 26, "percent_of_heat": 2.8}, {"branch": 2, "at": "q = (0, 1/3, 0)", "equivalent_wavevectors": 2, "frequency_cm-1": 19, "speed_km_per_s": 2.7, "lifetime_ps": 34, "percent_of_heat": 2.5}, {"branch": 2, "at": "q = (1/13, 0, 1/5)", "equivalent_wavevectors": 4, "frequency_cm-1": 22, "speed_km_per_s": 2.7, "lifetime_ps": 23, "percent_of_heat": 2.5}, {"branch": 1, "at": "q = (1/13, 1/3, 1/5)", "equivalent_wavevectors": 8, "frequency_cm-1": 25, "speed_km_per_s": 2.4, "lifetime_ps": 14, "percent_of_heat": 2.2}, {"branch": 3, "at": "q = (1/13, 1/3, 0)", "equivalent_wavevectors": 4, "frequency_cm-1": 44, "speed_km_per_s": 4.4, "lifetime_ps": 7.0, "percent_of_heat": 2.2}, {"branch": 2, "at": "q = (0, 0, 1/5)", "equivalent_wavevectors": 2, "frequency_cm-1": 14, "speed_km_per_s": 2.8, "lifetime_ps": 40, "percent_of_heat": 2.2}], "heat_capacity_weighted_anharmonic_linewidth_percent_of_frequency": 4.5, "cubic_forces_at_classical_thermal_displacements_percent_of_harmonic": 26, "four_phonon_percent_of_heat_carrying_phonons_scattering": 11, "tunnelling_percent_of_conductivity": 20}, "ground_state": {"method": "r²SCAN+rVV10", "program": "dft", "energy_above_hull_meV_per_atom": 56, "magnetic_order": "none"}, "notes_on_the_results": {"notes": ["The conductivity would be 11% higher without four-phonon scattering, and 1% lower in the relaxation-time approximation.", "Our own correction for the longest sound waves, which phono3py's mesh samples poorly, gives 12% of the conductivity.", "The grains' walls are taken to scatter every phonon. The conductivity in grains includes 0.24 W/(m K) of tunnelling, which was calculated again with the walls' scattering added to the modes' widths. The values by axis within one grain include tunnelling.", "Tunnelling isn't calculated again for the mean values without four-phonon scattering and with one isotope of each element, but is held at 0.24 W/(m K).", "By the fitted force constants, the lowest optical mode at Γ is 51 cm⁻¹, moving the atoms mostly along a, with 73% of its kinetic energy on Ba (56% on Ba1 and 18% on Ba2) and 17% on S; and the lowest mode of the waves that double the cell, at q = (0, 0, 1/2), is 32 cm⁻¹, moving the atoms mostly along a, with 54% of its kinetic energy on Ba (30% on Ba1 and 24% on Ba2), 25% on S and 15% on Y. Under 40 cm⁻¹ the fit can be off by tens of cm⁻¹, and can hide a weak instability. A mode can be low because its atoms are heavy, so these shares needn't show which atom is held most loosely.", "At 600 K its phonons are strongly damped. Heat then also shifts their frequencies, which is left out, and can change the value by a third or more.", "A separate calculation of its harmonic spectrum, by frozen waves, found no imaginary mode at its own wavevectors."]}, "run_times": {"this_property": ["Drawing of randomly displaced supercells: 1 s on 4 vCPUs (AMD EPYC).", "r²SCAN+rVV10 single point, 82 runs: from 7 s (90 atoms, 2 k-points) to 83 s (90 atoms, 12 k-points) on 16 vCPUs, summing to 26 min.", "r²SCAN DFPT permittivity and Born charges with their ground state (18 atoms, 40 k-points, further k-points of its own for the field's response): 17 s on 16 vCPUs (AMD EPYC).", "phono3py and FourPhonon, phonon Boltzmann transport with three-phonon scattering and randomly sampled four-phonon processes, after a fit of force constants to given forces (18 atoms, 390 three-phonon q-points): 6.7 min on 16 vCPUs (AMD EPYC).", "Together these used 8.7 vCPU-hours."]}}